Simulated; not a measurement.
{"film": "amorphous In₂O₃", "defect": "one added H", "method": "Plane-wave PAW DFT in VASP 6.6.1, with the potentials In_d, Ga_d_GW, Zn, O and H, at 450 eV, in a periodic amorphous cell of about 72 metal atoms, made self-consistent at the one k-point (¼, ¼, ¼). Each run begins with a rough one in PBEsol, which in a charged cell gives a BRMIX warning, as it starts from neutral atoms. Every run is a single point at a structure that r²SCAN relaxed in our DFT code, in a cell that a learned potential had quenched. A defect's structure is a minimum from a search about one site. It needn't be the lowest there, nor its charge the stable one. The cell has one defect for about 100 O, and a uniform background cancels any charge. Its O are matched to the perfect film's by the least movement, which also names any vacant site, and a distance from the defect is from the nearest of that site and its H. r²SCAN and LAK are meta-GGAs, and HSE06 is a screened hybrid. A quadrupole coupling, as NMR sees it, is C_Q = eQV_zz/h, where V_zz is the largest principal value in size of the electric field gradient at the nucleus, with the atoms at rest and no spin. η is that tensor's asymmetry, from 0 to 1, and near 1 the sign of C_Q means little. Q is 2.85783 for ²H, −25.58 for ¹⁷O, 772 for ¹¹⁵In, 107 for ⁷¹Ga and 122 for ⁶⁷Zn, in mb (Pyykkö, Mol. Phys. 116, 1328, 2018), the last good to 8%. The cores are frozen, so their polarisation is left out. The atoms described are any H, any hydroxyl's O, the nearest metal to any H on metal and, where electrons are trapped, the nearby metal or pair of metals whose spheres gain most s electrons in r²SCAN. Beside an H, those must also match the metals that hold the electrons in our DFT code. If that leaves no O or no metal, the most changed one is added, which is that within 4 Å whose 1s level the defect moves most, up or down. In, Ga and Zn count as bonded to O within 2.65, 2.35 and 2.5 Å, and to H within 2.45, 2.2 and 2.25, and H to O within 1.3.", "film's_making": "The film is modelled by 7 cubic, periodic and stoichiometric cells of 180 atoms, with no surface and no hydrogen of their own. A learned potential cooled each from a melt, at 30 K/ps from 1,900 to 700 K, at no pressure. Most compositions were cooled more slowly, but those like this one then tend to crystallise. 5 more of this film's cells were dropped for beginning to crystallise. r²SCAN relaxed the cells to zero pressure, though a cube keeps a shear stress of about 1 GPa, and aged them: it put a vacancy (neutral, and +2) or a proton at each O, or a hydride beside each metal atom, relaxed, undid that and relaxed again, and kept any form that was over 0.04 eV lower with no O–O or metal–metal bond. A wider search can still find lower ones. A sputtered or ALD film isn't made so, and its structure may differ.", "known_errors": "Against PySCF's r²SCAN with all electrons in 11 small molecules, the gradients at In, Ga and Zn were on average 10 to 12% too small with the usual potentials, and 2 to 4% with semicore ones, which free the next s and p shells. With either they were about 4% too small at O, and 3% too large at H. In four cells of amorphous InGaZnO₄, semicore potentials raised In's by 10%, Ga's by 9% and Zn's by 4%. No value here is corrected for that. In five defects' cells with the usual potentials, a cutoff of 600 eV or four k-points moved an element's in r²SCAN by under 1% on average. No larger cell was tried, and no second code has repeated a film.", "lab_check": "Against seven measured couplings of Zn, Ga and O in crystalline oxides and hydroxides, r²SCAN's median miss was 20%, which misses our bar of 15%, LAK's 20% and HSE06's 18%. r²SCAN's were 20 to 26% too small at three Ga, 43% at the one Zn, and up to 17% too large at three O. With semicore potentials, which we tried afterwards, its median miss was 18%. We found none at In or H, or in a film.", "series": "Quadrupole couplings: added H atoms in amorphous In₂O₃", "cell": {"name": "cell 3, site 165", "atoms_with_no_defect": "In72 O108", "side_Å": 13.46, "film's_density_g/cm³": 6.77}, "charge": "−1", "hydrogen_is": "a hydroxyl", "atoms_within_4_Å_of_the_defect_or_described_below,_by_their_numbers_in_this_cell,_xyz_in_Å": "H 180: 0.00 0.00 0.00; O 98: 0.48 -0.85 -0.17; O 165: -0.29 1.47 -0.78; In 57: 0.15 -0.12 -2.23; In 43: 0.86 2.07 0.93; In 59: -0.85 -2.05 1.11; O 131: -2.36 -0.71 0.55; O 135: 2.06 0.47 2.00; In 0: 2.64 -1.35 0.63; O 150: -0.70 1.91 2.39; O 124: -1.27 -0.64 3.04; O 84: 1.20 -2.58 1.80; O 158: 2.00 0.66 -2.66; In 8: -2.69 0.82 1.90; O 89: -1.04 -1.74 -2.74; In 71: -1.39 3.26 -0.94; O 116: -0.37 -3.74 -0.20; O 103: 2.38 2.91 -0.17; O 146: -3.06 2.29 0.27; In 23: 0.25 0.63 3.85; In 34: 2.89 -2.82 -1.80", "about_this_form": ["In r²SCAN this form's highest filled level lies over the conduction edge or within 0.3 eV of it, so in a larger cell the band may take its electrons.", "Its H is bonded as at charge +1, and metals nearby trap the two further electrons. Except in Ga-rich films with no In, such forms nearly always lie over their site's form at +1 in HSE06, even with the Fermi level at the conduction edge."], "nuclei": [{"nucleus": "²H of atom 180", "is": "a hydroxyl's H", "neighbours_(and_how_many_O_each_metal_has)": "nearest O at 0.989 and 1.69 Å; its O has In at 2.20 Å (6 O), In at 2.21 Å (5 O), In at 2.36 Å (5 O)", "C_Q_MHz": {"r²SCAN": 0.222, "LAK": 0.221, "HSE06": 0.225}, "η": {"r²SCAN": 0.06, "LAK": 0.06, "HSE06": 0.06}}, {"nucleus": "¹⁷O of atom 98", "is": "a hydroxyl's O", "neighbours_(and_how_many_O_each_metal_has)": "In at 2.20 Å (6 O), In at 2.21 Å (5 O), In at 2.36 Å (5 O); H at 0.989 Å", "from_the_defect_Å": 0.99, "in_the_perfect_film": "In at 2.08 Å (5 O), In at 2.15 Å (5 O), In at 2.22 Å (5 O)", "moved_from_there_Å": 1.6, "in_the_perfect_film_in_r²SCAN": {"C_Q_MHz": 5.42, "η": 0.47}, "C_Q_MHz": {"r²SCAN": -4.53, "LAK": -4.88, "HSE06": -4.48}, "η": {"r²SCAN": 0.45, "LAK": 0.39, "HSE06": 0.51}}, {"nucleus": "¹¹⁵In of atom 34", "is": "a metal with a share of the trapped electrons", "neighbours": "O at 2.16, 2.20, 2.27 and 2.33 Å; nearest metal In at 2.85 Å", "from_the_defect_Å": 4.42, "in_the_perfect_film": "O at 2.08, 2.09, 2.14, 2.20 and 2.23 Å; nearest metal In at 3.09 Å", "moved_from_there_Å": 0.24, "s_electrons_gained_in_r²SCAN": 0.17, "in_the_perfect_film_in_r²SCAN": {"C_Q_MHz": -147, "η": 0.68}, "C_Q_MHz": {"r²SCAN": -195, "LAK": -219, "HSE06": -218}, "η": {"r²SCAN": 0.36, "LAK": 0.29, "HSE06": 0.32}}, {"nucleus": "¹¹⁵In of atom 0", "is": "a metal with a share of the trapped electrons", "neighbours": "O at 2.15, 2.23, 2.24, 2.36 and 2.36 Å; nearest metal In at 2.85 Å", "from_the_defect_Å": 3.03, "in_the_perfect_film": "O at 2.08, 2.15, 2.15, 2.20 and 2.24 Å; nearest metal In at 3.24 Å", "moved_from_there_Å": 0.22, "s_electrons_gained_in_r²SCAN": 0.05, "in_the_perfect_film_in_r²SCAN": {"C_Q_MHz": 118, "η": 0.17}, "C_Q_MHz": {"r²SCAN": -63, "LAK": -59, "HSE06": -64}, "η": {"r²SCAN": 0.84, "LAK": 0.6, "HSE06": 0.75}}], "other_atoms_within_4_Å": {"columns": "the atom (and its neighbours), its distance from the defect in Å, C_Q in MHz in the perfect film in r²SCAN, the same here in r²SCAN, LAK and HSE06, and η here in r²SCAN", "rows": ["O 165 (In3) 1.69 6.44 5.63 5.25 5.93 0.50", "In 57 (5 O) 2.24 -255 314 308 330 0.76", "In 43 (5 O) 2.42 137 -246 -245 -258 0.66", "In 59 (6 O, was 5 O) 2.49 -223 250 246 262 0.18", "O 131 (In3) 2.52 -5.02 4.22 3.88 4.47 0.70", "O 135 (In4, was In3) 2.91 -4.52 -4.18 -3.93 -4.45 0.55", "O 150 (In4) 3.14 -3.05 -3.28 -3.15 -3.39 0.26", "O 124 (In4) 3.36 -2.39 -2.39 -2.27 -2.53 0.17", "O 84 (In4, was In3) 3.36 4.89 1.94 1.80 -2.01 0.93", "O 158 (In3) 3.39 3.60 3.94 3.54 4.24 0.53", "In 8 (6 O) 3.40 -140 -192 -190 -205 0.51", "O 89 (In3) 3.41 5.06 5.24 4.81 5.54 0.62", "In 71 (6 O) 3.67 -86 -187 -188 -197 0.52", "O 116 (In3) 3.76 4.82 4.52 4.19 4.79 0.35", "O 103 (In4) 3.76 2.19 2.36 2.16 2.52 0.99", "O 146 (In4) 3.83 2.30 -2.21 -2.11 -2.32 0.94", "In 23 (6 O, was 5 O) 3.91 320 305 304 321 0.48"]}, "run_times": ["r²SCAN ground state, with core levels and field gradients, in VASP, 2 runs (180 to 181 atoms): 461 to 713 s each on 16 vCPUs (AMD EPYC, Intel Xeon).", "LAK ground state, with core levels and field gradients, in VASP (181 atoms): 685 s on 16 vCPUs (Intel Xeon).", "HSE06 ground state, with core levels and field gradients, in VASP (181 atoms): 2,922 s on 16 vCPUs (Intel Xeon)."]}